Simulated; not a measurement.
{"formula": "Rb2CaMnBr6", "space_group": "R-3", "property": "magnetocrystalline anisotropy and orbital moments", "method": {"name": "r²SCAN with spin–orbit coupling, in the projected form, by second variation", "program": "dft", "known_error": "On insulators with first-row d³ or high-spin d⁵ ions in our tests, it missed the measured anisotropy by up to 0.35 meV per magnetic atom. On eight of those in the DFT code, second variation missed by up to 0.13 meV, which was half of that crystal's measured value, and gave the wrong sign for one with a tiny anisotropy. r²SCAN has no unique form for spins that can tilt. On 60 random magnets with small cells, in the DFT code but with older PAW data and coarser k-meshes, the spin–orbit part in its multicollinear form, which we trust less, differed from the projected form's by a median of 21%, and had the other sign for 6. In the projected form, second variation came within 10% of self-consistent runs for 56 of the 58 of those that had both."}, "notes": ["In the calculated order, spins are opposed in all of the Mn–Mn pairs at 7.63 Å and in none at 7.77 Å. The real crystal's pattern can be another.", "Spin–orbit coupling is added to the collinear state by second variation. In r²SCAN the spin moments within atomic spheres are Mn ±4.51 μB. This calculation leaves out the U, so its moments and gap differ from the ground state's. Without spin–orbit coupling, and on a rough k-mesh, the gap is about 3.7 eV.", "The anisotropy is for 0 K, and includes the dipolar energy. We haven't tested the orbital moments against measurements.", "The remaining notes are on the crystal's structure and ground state.", "In our tests on five chlorides and bromides, the gap in r²SCAN with a U was up to 1.5 eV too narrow.", "r²SCAN+U+rVV10 can choose the wrong magnetic order, or give one to a crystal that really has none."], "caution": "Some of these results are doubtful; see the notes after them.", "structure": {"cell": {"a": 7.773, "c": 18.52}, "sites": [["Rb", "6c", 0, 0, 0.252], ["Ca", "3a", 0, 0, 0], ["Mn", "3b", 0, 0, 0.5], ["Br", "18f", 0.0118, 0.4481, 0.2482]], "relaxed_in": "r²SCAN+U+rVV10 (U = 1.7 eV on Mn)", "starting_structure": "a calculated one from the Alexandria database"}, "values": {"anisotropy_constant_MJ_per_m3": -0.0069, "anisotropy_energy_meV_per_magnetic_atom": -0.014, "easy_plane_at_right_angles_to": "c", "direction_is_clear_of_the_known_error": false, "orbital_moments_μB": {"spins along c": {"Mn": 0.012}, "spins along a": {"Mn": 0.012}}}, "ground_state": {"method": "r²SCAN+U+rVV10", "program": "dft", "energy_above_hull_meV_per_atom": 21, "magnetic_order": "antiferromagnetic"}, "notes_on_the_results": {"notes": ["The spins come out lying in the plane at right angles to c. Along c they cost 0.0139 meV per magnetic atom more, so K = −0.0069 MJ/m³. K is less than semilocal functionals usually miss by in an insulator, so which direction is easier isn't settled.", "In meV per magnetic atom, the energy along a less that along c is made of +0.0074 from spin–orbit coupling in second variation and −0.0213 from the dipolar fields between the atoms (without a sample's shape). Half the change in each element's spin–orbit energy is Rb −0.0006, Ca +0.0000, Mn +0.0023, Br +0.0055. That splits what two elements cause together equally between them, and would add up to the first part if second order were exact.", "Orbital moments are means over a site's atoms, projected on orthogonalised (Löwdin) atomic orbitals, in second variation, and positive where parallel to the atom's spin.", "The dipolar part is summed over the spin density of the run without spin–orbit coupling. It leaves out each atom's field on itself, taking an atom to be all the points that lie nearest to it. With touching spheres as the atoms, it would be −0.0208 meV per magnetic atom, in place of −0.0213.", "In its projected form, r²SCAN sees the spin density only along the direction that is being tested, so a tilt of the spins away from that direction has no exchange field.", "The finest k-mesh has 200 points, with a smearing of 0.05 eV. The directions are compared by their free energies at that smearing. The PAW data and the cutoff, of 528 eV, are the defaults of the DFT code.", "The remaining notes are on the crystal's structure and ground state.", "The spins lie 7.6 Å or more apart and hardly couple, so they would be paramagnetic at all but the lowest temperatures."]}, "run_times": {"this_property": ["r²SCAN single point (20 atoms, 25 k-points, spin-polarised): 13 s on 8 vCPUs (Intel Xeon).", "NumPy and SciPy, dipolar sum over the spin density: 23 s on 8 vCPUs (Intel Xeon).", "r²SCAN single point with force-theorem magnetic anisotropy, continued from the converged state, 2 runs (20 atoms, 25 k-points, spin-polarised): 38 s and 1.9 min (200-point k-mesh for the non-self-consistent bands) on 8 vCPUs (Intel Xeon).", "Together these used 25 vCPU-minutes."]}}